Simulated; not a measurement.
{"formula": "NaPdUS3", "space_group": "Cmcm", "property": "refractive index and optical absorption", "method": {"name": "r²SCAN by independent particles, moved to HSE06's gap, without excitons, local fields, phonons or spin–orbit coupling", "program": "dft", "known_error": "We have no test on magnets, and in our tests on 54 other crystals with direct gaps over 1.2 eV, it missed the refractive index measured below the gap by 3% on average."}, "notes": ["Spin–orbit coupling, which is left out, splits a partly filled f shell, and may change the gap and this spectrum markedly.", "The onsets share the error of HSE06's gap. We have no test on such magnets, and in our tests on four magnetic dioxides of actinides HSE06 missed the measured gap by 0.3 eV on average.", "The remaining notes are on the crystal's structure and ground state.", "A partly filled 5f shell has several states in r²SCAN, and a calculation can end in one that is up to 0.1 eV per atom above the lowest, with another gap and another ranking of the magnetic orders.", "The ground state's moments on uranium are the spins alone, without the orbital moments that spin–orbit coupling brings. The real moments on uranium, and their order, may be quite different, or they may vanish.", "r²SCAN puts the filled 5f levels of uranium too high and the empty ones too low, so the real gap may be much wider than r²SCAN's.", "With spin–orbit coupling a gap in r²SCAN is usually too narrow, so it needn't be nearer the real one than the gap without.", "r²SCAN can choose the wrong magnetic order, or give one to a crystal that really has none."], "caution": "Some of these results are doubtful; see the notes after them.", "values": {"refractive_index_at_long_wavelengths": 3.07, "electronic_permittivity": 9.44, "refractive_index_at_589_nm": 2.7, "refractive_index_at_589_nm_by_polarisation": {"along a": 2.47, "along b": 2.49, "along c": 3.22}, "birefringence_at_long_wavelengths": 0.836, "birefringence_at_589_nm": 0.768, "abbe_number": null, "onset_of_direct_absorption_at_1_per_μm_eV": 1.37, "onset_above_band_gap_eV": 0.21, "onset_of_direct_absorption_at_10_per_μm_eV": 1.46, "direct_absorption_at_589_nm_per_μm": 30, "efficiency_of_an_ideal_solar_cell_0.5_μm_thick_by_direct_absorption_percent": 27.1}, "structure": {"cell": {"a": 3.98, "b": 12.708, "c": 10.253}, "sites": [["Na", "4c", 0, 0.259, 0.25], ["Pd", "4c", 0, 0.5483, 0.25], ["U", "4a", 0, 0, 0], ["S", "4c", 0, 0.9323, 0.25], ["S", "8f", 0, 0.3643, 0.5457]], "relaxed_in": "r²SCAN", "starting_structure": "a calculated one from the Open Quantum Materials Database"}, "ground_state": {"method": "r²SCAN", "program": "dft", "energy_above_hull_meV_per_atom": 56, "magnetic_order": "antiferromagnetic"}, "notes_on_the_results": {"notes": ["Every transition is moved up by 0.72 eV, which makes the least direct gap 1.34 eV, as in HSE06. The band gap in HSE06 is 1.16 eV, and without phonons nothing is absorbed between the two.", "The transition across r²SCAN's least direct gap is weak: its Kane energy 2|p|²/m is 0.01 eV, as a mean over polarisations (0.03 along a, 0.00 along b and 0.01 along c). That is summed over the 2 transitions within about 0.03 eV of the lowest. No transition at that point up to 3.0 eV higher has a mean Kane energy of 1 eV.", "The polarisations' onsets lie close together: their spread, from where one reaches 1 per μm to where all do, is 0.04 eV.", "Up to 8 eV, the mean ε₂, smoothed by 0.1 eV, has peaks of 8.9 at 2.0 eV, 6.9 at 3.2 eV and 6.6 at 5.3 eV.", "Light of 589 nm lies above the direct gap, so the index there is the real part of a complex one, which we haven't tested and which can change fast with the wavelength. The mean index doesn't rise from 656 nm to 486, where it is 3.60 and 2.64, so it has no Abbe number.", "Sunlight (AM1.5G) offers 42.1 mA/cm² above the band gap of 1.16 eV, of which a film 500 nm thick on a mirror, with no reflection at its front, absorbs 34.3 by direct transitions. With only the radiative loss of a perfect absorber with that gap, a film's efficiency would be 27.1%. That is as uncertain as the absorption near the edge.", "The shift exceeds the gap that it corrects, so the strength of the absorption near the edge is uncertain. Where that absorption is strong, the index is uncertain too, even at long wavelengths. In a magnet one shift for all transitions is crude, and those within an ion's own shell, which colour many such crystals, are missing. With uranium, spin–orbit coupling could lower the edge by anything from almost nothing to about 1.2 eV, and no value from this spectrum is corrected for that. If p, d or f levels of uranium form a band edge, spin–orbit coupling mixes them, which can brighten a weak or forbidden transition, though not one that parity forbids. r²SCAN misplaces the f levels of uranium, so the transitions from or to them are unreliable.", "The order of its spins splits polarisations that the given structure makes alike, so the spread of the onsets is unsure, and the birefringence may owe something to that order."]}, "run_times": {"this_property": ["HSE06 single point with band energies, with its SCF unconverged (24 atoms, 12 k-points, bands at 9 k-points, spin-polarised): 3.7 min on 16 vCPUs (Intel Xeon).", "HSE06 single point with band energies, 2 runs (24 atoms, 12 k-points, bands at 9 k-points, spin-polarised): 21 to 24 min each on 16 vCPUs (Intel Xeon).", "PBEsol+U single point, 2 runs (24 atoms, 6 k-points, spin-polarised): 49 to 65 s each on 4 vCPUs (Intel Xeon).", "PBEsol+U single point (24 atoms, 6 k-points, spin-polarised): 73 s on 16 vCPUs (Intel Xeon).", "PBEsol+U search for the lowest filling of the orbitals (24 atoms, 6 k-points, spin-polarised, light settings): 5.9 min on 4 vCPUs (Intel Xeon).", "r²SCAN single point with independent-particle optics (24 atoms, 96 k-points, 166 empty bands, k·p interpolation between the k-points, spin-polarised): 29 min on 32 vCPUs (Intel Xeon).", "r²SCAN single point with independent-particle optics (24 atoms, 96 k-points, 1 k-point for the optics, 103 empty bands, spin-polarised): 2.5 min on 16 vCPUs (Intel Xeon).", "Together these used 30 vCPU-hours."]}}